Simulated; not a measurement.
{"formula": "HfCrRuAl", "space_group": "F-43m", "property": "relaxed structure and formation energy", "method": {"name": "r²SCAN", "program": "dft", "known_error": "On alloys and other crystals with few anions or none in our tests, it missed measured formation enthalpies by 0.05 eV per atom and volumes by 1.5% on average. Its competing phases and elements may have used any of our builds. Put on one zero, their energies agreed within 0.13 meV per atom in nine of ten, but about one magnetic run in fifty ended in another state."}, "notes": ["A learned potential took the relaxation's first steps, and DFT finished it. No distortion of lower symmetry was looked for, except any that an order of spins or orbitals brings, so the crystal may be unstable against one.", "The values with spin–orbit coupling rest on a further run, with no atom moved and the spins started along c. All the others leave it out.", "The hull is built from a list of measured and predicted phases of these elements, in the same method. Most of those were relaxed by a learned potential and then loosely by DFT, which in a few left the potential's cell as it was.", "In our tests the cohesive energies of 22 transition metals missed by 0.4 eV per atom on average, and a compound carries its elements' errors in proportion.", "Our list of phases has no other structure of this formula, so none was compared.", "r²SCAN puts the magnetic metals Cr, Fe and Co too low in energy beside many of their compounds, so one that has been made can seem unstable, most of all where that element is among its competing phases. In our tests, the formation energies of CoSb, Co₂P, Zr₂Co, HfCo₂, FeGe, FeSi and Cr₃Si lay about 0.1 to 0.2 eV per atom above measured ones, but those of Pt's alloys with Cr or Fe (CrPt₃, FePt, FePt₃ and Fe₃Pt) lay about as far below.", "r²SCAN can choose the wrong magnetic order, or give one to a crystal that really has none."], "caution": "Some of these results are doubtful; see the notes after them.", "values": {"formation_energy_eV_per_atom": -0.571, "energy_above_hull_meV_per_atom": 0, "cohesive_energy_eV_per_atom": 5.51, "band_gap_eV": 0.26, "gap_is_direct": false, "least_direct_gap_eV": 0.27, "density_g_per_cm3": 9.62, "volume_Å3_per_atom": 15.47, "magnetic_order": "ferromagnetic", "kind_of_order_is_decided_in_this_method": true, "net_moment_μB_per_formula_unit": 3.0, "formation_energy_with_spin_orbit_eV_per_atom": -0.574, "band_gap_with_spin_orbit_eV": 0.25, "dimensions_of_bonding": 3, "is_polar": false, "nearest_neighbours_Å": {"Cr–Al": 2.72, "Hf–Ru": 2.72}, "neighbours": {"Hf": "4 Ru at 2.72 Å, 4 Cr at 2.72 Å and 6 Al at 3.14 Å", "Cr": "4 Al at 2.72 Å, 4 Hf at 2.72 Å and 6 Ru at 3.14 Å", "Ru": "4 Hf at 2.72 Å, 4 Al at 2.72 Å and 6 Cr at 3.14 Å", "Al": "4 Cr at 2.72 Å, 4 Ru at 2.72 Å and 6 Hf at 3.14 Å"}, "lowest_mixture_of_other_formulas": [{"formula": "HfRu", "space_group": "Pm-3m", "share_of_atoms": 0.35, "formation_energy_eV_per_atom": -0.864, "structure_is_from": "the Materials Project"}, {"formula": "Cr4Al", "space_group": "I4/m", "share_of_atoms": 0.312, "formation_energy_eV_per_atom": -0.113, "structure_is_from": "Alexandria"}, {"formula": "Hf2RuAl3", "space_group": "P6_3/mmc", "share_of_atoms": 0.225, "formation_energy_eV_per_atom": -0.653, "structure_is_from": "Alexandria"}, {"formula": "RuAl2", "space_group": "Fddd", "share_of_atoms": 0.113, "formation_energy_eV_per_atom": -0.769, "structure_is_from": "the Materials Project"}], "energy_above_that_mixture_meV_per_atom": 0}, "structure": {"cell": {"a": 6.278}, "sites": [["Hf", "4a", 0, 0, 0], ["Cr", "4c", 0.25, 0.25, 0.25], ["Ru", "4d", 0.75, 0.75, 0.75], ["Al", "4b", 0.5, 0.5, 0.5]], "relaxed_in": "r²SCAN", "before_relaxation": {"source": "a calculated one from the Open Quantum Materials Database", "space_group": "F-43m", "cell": {"a": 6.29}, "sites": [["Hf", "4a", 0, 0, 0], ["Cr", "4c", 0.25, 0.25, 0.25], ["Ru", "4d", 0.75, 0.75, 0.75], ["Al", "4b", 0.5, 0.5, 0.5]]}}, "notes_on_the_results": {"notes": ["The formation energy is relative to hcp Hf, antiferromagnetic bcc Cr, hcp Ru and fcc Al.", "The band gap is indirect, from Γ to a point near k = (0.56, 0, 0). Both edges of the gap belong to the majority spin. The least direct gap within one spin lies at Γ. Here k is in the reciprocal axes of the conventional cell.", "Spin–orbit coupling changes the gap by at most a third, and on average narrows the direct gaps by under a third of the least one, so the bands are taken not to be inverted by it.", "Calculated moments can open a gap as narrow as this crystal's in one that is really a metal, as r²SCAN's do in TaSe₂, though a real gap may also be wider."]}, "run_times": {"relaxation_and_ground_state": ["The learned potential PET-OMat, first guess at the structure, which DFT may not use (4 atoms): 11 s on 4 vCPUs (Intel Xeon).", "r²SCAN single point, 10 runs (spin-polarised): from 5 s (4 atoms, 5×5×5 k-mesh) to 33 s (16 atoms, 64 k-points, light settings) on 4 vCPUs (Intel Xeon), summing to 2.8 min.", "r²SCAN single point (16 atoms, 169 k-points, spin-polarised): 11 s on 16 vCPUs (Intel Xeon).", "r²SCAN relaxation (4 atoms, 7×7×7 k-mesh, spin-polarised, 5 steps): 12 s on 4 vCPUs (Intel Xeon).", "r²SCAN relaxation, 2 runs (spin-polarised): 7 s (8 atoms, 196 k-points, 4 steps) and 13 s (16 atoms, 100 k-points, 5 steps) on 16 vCPUs (Intel Xeon).", "r²SCAN single point with band energies, 5 runs (4 atoms, spin-polarised): from 12 s (6×6×6 k-mesh, bands at 11 k-points) to 27 s (9×9×9 k-mesh, bands at 74 k-points) on 4 vCPUs (Intel Xeon), summing to 83 s.", "r²SCAN+SOC single point with band energies, 2 runs (4 atoms, 6×6×6 k-mesh): 26 s (bands at 11 k-points) and 26 s (with a search for the band edges over many further k-points) on 4 vCPUs (Intel Xeon).", "Together these used 30 vCPU-minutes."]}}